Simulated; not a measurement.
{"formula": "CaAg2Ge2", "space_group": "I4/mmm", "property": "electron–phonon coupling and superconductivity", "method": {"name": "Harmonic phonons and their coupling to the electrons by linear response in r²SCAN, without spin–orbit coupling, and then the isotropic Eliashberg equations, with an assumed μ* of 0.13, the conventional value (arXiv:cond-mat/9604124), which we take at the phonons' root mean square energy", "program": "dft", "known_error": "In our tests on 39 superconductors it gave 0.3 to 5.5 times the measured transition temperature, and typically 1.3 times, on 20 its λ was typically 1.5 times the value inferred from experiment, and a few metals that hardly superconduct, or don't, got transitions of up to 12 K."}, "notes": ["The mesh of phonons stands for a supercell 12 Å wide. The electrons' smearing of 0.4 eV, with which the phonons were calculated, can hide a weak charge-density wave. For the sums over the Fermi surface, the phonons and their coupling were interpolated onto a much denser mesh.", "A transition temperature of zero means that none was found down to 0.1 K."], "values": {"electron_phonon_coupling_lambda": 0.3, "lambda_by_the_element_that_moves": {"Ca": 0.05, "Ag": 0.13, "Ge": 0.12}, "three_lowest_branches_share_of_lambda_percent": 27, "most_strongly_coupled_share_of_the_zone_that_gives_half_of_lambda_percent": 44, "superconducting_temperature_K": 0.0, "superconducting_temperature_at_other_mu_star_K": {"0.10": 0, "0.16": 0}, "superconducting_temperature_anisotropic_K": 0.0, "sommerfeld_coefficient_with_phonon_enhancement_mJ_per_K2_per_mol_of_formula_units": 4.1, "states_of_both_spins_at_fermi_level_per_eV_per_atom": 0.27, "plasma_energy_eV": 5.4, "root_mean_square_fermi_speed_1e6_m_per_s": 0.92, "coupling_weighted_logarithmic_mean_phonon_energy_meV": 13, "coupling_weighted_root_mean_square_phonon_energy_meV": 16, "lambda_times_mean_square_phonon_energy_meV2": 77, "phonon_energy_below_which_half_of_lambda_lies_meV": 16, "highest_phonon_energy_meV": 33}, "structure": {"cell": {"a": 4.323, "c": 10.895}, "sites": [["Ca", "2a", 0, 0, 0], ["Ag", "4d", 0, 0.5, 0.25], ["Ge", "4e", 0, 0, 0.3901]], "relaxed_in": "r²SCAN", "starting_structure": "a measured one from the Crystallography Open Database"}, "ground_state": {"method": "r²SCAN", "program": "dft", "energy_above_hull_meV_per_atom": 14, "magnetic_order": "none"}, "notes_on_the_results": {"notes": ["With an eighth of the points on the mesh for the Fermi surface, λ comes out within 1%. The full mesh's density of states is within 3% of the converged one. The phonons' own mesh wasn't refined. At q = (0.5, 0, 0.5) in the reciprocal axes of the cell that is given, where a distortion would double the primitive cell, the phonons are merely interpolated, so an instability there could be missed."]}, "run_times": {"this_property": ["r²SCAN single point, 2 runs (5 atoms): 8 s (128 k-points) and 17 s (864 k-points) on 4 vCPUs (Intel Xeon).", "r²SCAN relaxation (5 atoms, 400 k-points, 5 steps): 23 s on 4 vCPUs (Intel Xeon).", "r²SCAN DFPT electron–phonon coupling with its ground state, Boltzmann resistivity and Eliashberg equations (5 atoms, 432 k-points, 16-point q-mesh, 8,192-point fine k- and q-mesh): 26 min on 60 vCPUs (Intel Xeon).", "Together these used 26 vCPU-hours."]}}